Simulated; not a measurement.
{"formula": "Sr8RhPdAu2", "space_group": "P2/m", "property": "electric field gradients and quadrupole couplings", "method": {"name": "r²SCAN", "program": "our DFT code", "known_error": "These runs use's own PAW data, which differ from the ground state's."}, "notes": ["The gradients are for atoms at rest. Vzz is the tensor's principal value of largest size. A coupling is the size of eQVzz/h, for the isotope's tabulated quadrupole moment Q (Stone, IAEA, INDC(NDS)-0833, 2021). A site's number counts its element's sites in the structure's order.", "Spin–orbit coupling is left out, which can move the gradients at and beside Au. In our tests it moved some heavy elements' by next to nothing, and Bi's in Bi₂Se₃ by over half."], "caution": "Some of these results are doubtful; see the notes after them.", "values": {"sites": {"Sr1": {"Vzz_1e21_V_per_m2": -4.87, "asymmetry": 0.95, "isotope": "87Sr", "quadrupole_coupling_size_MHz": 35.9, "highest_NQR_line_MHz": 5.52}, "Sr2": {"Vzz_1e21_V_per_m2": 4.82, "asymmetry": 0.88, "isotope": "87Sr", "quadrupole_coupling_size_MHz": 35.5, "highest_NQR_line_MHz": 5.53}, "Sr3": {"Vzz_1e21_V_per_m2": 4.66, "asymmetry": 0.28, "isotope": "87Sr", "quadrupole_coupling_size_MHz": 34.4, "highest_NQR_line_MHz": 5.69}, "Rh": {"Vzz_1e21_V_per_m2": -1.53, "asymmetry": 0.22}, "Pd": {"Vzz_1e21_V_per_m2": -2.7, "asymmetry": 0.23, "isotope": "105Pd", "quadrupole_coupling_size_MHz": 43.1, "highest_NQR_line_MHz": 12.8}, "Au": {"Vzz_1e21_V_per_m2": -3.68, "asymmetry": 0.05, "Vzz_axis": "at 53° to its shortest bond (to Sr)", "isotope": "197Au", "quadrupole_coupling_size_MHz": 48.7, "highest_NQR_line_MHz": 24.3}}}, "structure": {"cell": {"a": 7.203, "b": 9.003, "c": 7.295, "beta": 90.19}, "sites": [["Sr", "2m", 0.254, 0, 0.6827], ["Sr", "2n", 0.2624, 0.5, 0.6766], ["Sr", "4o", 0.2227, 0.2428, 0.1659], ["Rh", "1a", 0, 0, 0], ["Pd", "1b", 0, 0.5, 0], ["Au", "2l", 0.5, 0.2476, 0.5]], "relaxed_in": "r²SCAN", "starting_structure": "a calculated one from the Alexandria database"}, "ground_state": {"method": "r²SCAN", "program": "our DFT code", "energy_above_hull_meV_per_atom": 16, "magnetic_order": "none"}, "notes_on_the_results": {"notes": ["At Au, a coarser mesh of k-points changes the gradient by 12%.", "By Löwdin's projections in our DFT code, Au's d orbitals hold 9.70 electrons, and dxy + dx²−y² − (dxz + dyz)/2 − dz² is 0.00, with z along the axis of Vzz. These counts move charge from anions to cations, so they compare only between sites with like neighbours, and to about 0.03 electron. A positive imbalance makes Vzz more positive, but uneven p orbitals, which aren't counted, often outweigh it.", "The gradient at Pd is what is left of large parts that cancel. In our repeats of gradients over 0.3 × 10²¹ V/m² that passed our other checks, our DFT code's and VASP's sizes differed by over a quarter at 3 of 36 sites of Pd.", "The gradient at Au is less sure than the known error says. Those of linear gold(I) were 11 to 38% too small, and those of square-planar gold(III) up to 1.9 mm/s off, most of all where the measured one is near zero.", "At Sr1, Sr2, Sr3, Rh and Pd, a coarser mesh of k-points may change the gradient by up to a quarter, or by 0.04 × 10²¹ V/m² where it is small.", "Where the asymmetry is near 1, Vzz's sign and axis say little."]}, "run_times": {"this_property": ["Our DFT code, r²SCAN single point with electric field gradients (12 atoms, 420 k-points): 2.6 min on 4 vCPUs (Intel Xeon).", "Our DFT code, r²SCAN single point with electric field gradients on a coarser k-mesh as a check (12 atoms, 200 k-points): 1.9 min on 4 vCPUs (Intel Xeon).", "Our DFT code, r²SCAN single point (12 atoms, 200 k-points): 29 s on 16 vCPUs (AMD EPYC).", "Together these used 26 vCPU-minutes."]}}